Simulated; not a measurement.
{"molecule": "Ru(CO)(PMe3)", "what": "How carbonyl(trimethylphosphine)ruthenium ionises, takes up an electron and breaks into ions, in the gas", "formula": "C4H9OPRu", "ligands": {"CO": "carbonyl", "PMe3": "trimethylphosphine"}, "about": "Each species is calculated as one molecule in vacuum, in its lowest form found. Molecules are chosen to fill series, and some have never been made.", "series": ["The ions of M(CO)(PMe3), in the gas", "The ions of Ru(CO)L (L neutral), in the gas", "The ions of Ru(CO)ₙ(PMe3), in the gas", "Ions by the loss of CO from M(CO)(PMe3), in the gas", "Ions by the loss of CO from Ru(CO)L (L neutral), in the gas", "Ions by the loss of CO from Ru(CO)ₙ(PMe3), in the gas", "Ions by the loss of PMe3 from M(CO)(PMe3), in the gas", "Ions by the loss of L from Ru(CO)L (L neutral), in the gas", "Ions by the loss of PMe3 from Ru(CO)ₙ(PMe3), in the gas"], "method": {"program": "PySCF 2.15.1, with density fitting. Our own code converges most of its orbitals, by direct minimisation, moves the atoms, and does some of its sums in a faster order.", "structures": "Relaxed in ωB97X-D3(BJ) and def2-TZVP (def2-SVP on C and H past 12 atoms), with core potentials beyond Kr, and with diffuse s and p functions for an anion. Differences of its forces gave the harmonic vibrations. Hirshfeld's charges and spins rest on spherical, spin-restricted Hartree–Fock atoms in their ground configurations, with fractional fillings.", "search": "A neutral's shapes, conformers and spins were searched with the learned potential OrbMol-v2, and then with DFT. Each ion was relaxed in its likely spins, first in def2-SVP, from the neutral's structure, from forms that the potential proposed and, with up to 8 atoms, from stretched and bent ones. It's the lowest form that any start reached, even if its bonds changed. Other isomers weren't searched for, and may lie lower.", "energies": "Differences of single points on those structures, with all electrons and scalar relativity (X2C), in x2c-TZVPPall with diffuse s, p and d functions (on H, x2c-TZVPall with a diffuse s). Each electronic state is the lowest found in ωB97X-D3(BJ), and the other methods start from it. Open shells are unrestricted, and so is a singlet where that was found to lower it. The main method is ωB97M-V, whose VV10 term is added after convergence, and B2GP-PLYP is a double hybrid. Each species has the spin that is lowest in ωB97M-V, unless all three other functionals put another lower. PBE0, and r²SCAN more so, tend to spread a hole or an extra electron too widely, which makes such ions too stable. An anion counts only if it holds its electron, in ωB97M-V and at its own structure, since the energy of one that doesn't depends on the basis.", "CCSD(T)": "On BHandHLYP's determinant of the same state, in x2c-QZVPPall with diffuse s to f functions (on H, x2c-TZVPPall with diffuse s and p). The empty orbitals are cut to the natural ones with fillings over about 10⁻⁴, and MP2 adds the rest. The valence is correlated, with the outer core of groups 1 to 12 and the filled d shell of groups 13 and 14. It isn't extrapolated to a complete basis.", "shared_terms": "Every method's value includes the same spin–orbit shift, from two-component X2C with Boettger's screening, in a split-valence basis, with 30% exact and 70% non-collinear Slater exchange, whose spin part is scaled where a transition metal's spin would otherwise change. In tests that scaling itself lowered a state by up to 0.14 eV (2% of an ionisation energy), and which states had it isn't recorded. The shift can also miss much of a degenerate level's lowering, which matters most in small radicals of heavy metals. Adiabatic values and thresholds are for 0 K, with the same unscaled zero-point energies. Vertical ones have none. An affinity is positive where the anion lies below the neutral.", "neutrals_whose_search_was_refined_in_PBE0-D3(BJ)_in_dft": ["CO", "PMe3"]}, "checks_against_measurements": ["On 24 measured vertical ionisation energies of transition metals' compounds (d⁰ and d¹⁰ halides and oxides, metallocenes and two carbonyls), ωB97M-V is off by a mean of 0.22 eV (2.3%), which passes the limit of 5% that was set beforehand, as do its trends. It had no case like this one, so this counts as unchecked.", "On 23 measured adiabatic ionisation energies of transition metals' compounds (small oxides, carbonyls, Cp compounds and three monofluorides), ωB97M-V is off by a mean of 0.22 eV (2.9%), which passes the limit of 5% that was set beforehand, as do its trends. It had no case like this one, so this counts as unchecked.", "On 36 measured adiabatic electron affinities of transition metals' compounds (mostly oxides and carbonyls, with only two halides), ωB97M-V is off by a mean of 0.20 eV (9.8%), which passes the limit of 12% that was set beforehand, as do its trends. It had no case like this one, so this counts as unchecked.", "On 14 measured vertical detachment energies (two thirds of them of metal halides' closed-shell anions), ωB97M-V is off by a mean of 0.13 eV (2.7%), but that is too few to judge. It gave no value for 1 more. Its mean signed error is -2.0%, and its largest is 0.22 eV. Its differences between related molecules are 17% off, and 5 of the 5 that are clearly not zero have the right sign. The other methods' mean errors are PBE0-D3(BJ) 11.1% on 14, r²SCAN-D4 15.0% on 14, B2GP-PLYP-D3(BJ) 5.4% on 14, CCSD(T) 1.2% on 14.", "On 16 measured thresholds of dissociative ionisation (of halomethanes, three hydrides and three carbonyls), ωB97M-V is off by a mean of 0.25 eV (2.1%), which passes the limit of 3% that was set beforehand, as do its trends. It had no case like this one, so this counts as unchecked.", "Vertical affinities and the other thresholds have no check of their own."], "check_of_the_search": "120 of these molecules, of up to 25 atoms, were drawn at random and calculated again from other starts, with twice the search. Of 63 main-group ones, 59 kept their ionisation energies and adiabatic affinity within 0.05 eV (about 0.5% of an ionisation energy), and in 1 a value changed by over 0.2 eV or only one search found the ion. Of 57 with a transition metal, 54 kept their ionisation energies and adiabatic affinity within 0.05 eV (about 0.5% of an ionisation energy), and in none a value changed by over 0.2 eV or only one search found the ion.", "check_in_a_second_code": "Psi4 1.11 repeated ωB97M-V's single points for 56 small molecules drawn at random, from its own first guess and with no search for the electronic state. Of 99 adiabatic ionisation energies and affinities, 88 agree within 0.02 eV (about 0.2% of an ionisation energy, or 1% of an affinity), and 9 differ by over 0.1 eV. In 8 of those Psi4's total energies are the higher, as they would be if it stopped in a higher state. The median difference is 0.3 meV. ", "doubts": ["Some of these results are doubtful; see the notes after them."], "ionisation": {"vertical_ionisation_energy": {"eV": {"ωB97M-V": 5.93, "PBE0-D3(BJ)": 5.96, "r²SCAN-D4": 6.04, "B2GP-PLYP-D3(BJ)": 6.36, "CCSD(T)": 6.29}, "agreement": "They agree on its sign, and span 0.43 eV (7% of ωB97M-V's).", "of_which_eV": {"spin–orbit": -0.01}}, "adiabatic_ionisation_energy": {"eV": {"ωB97M-V": 5.69, "PBE0-D3(BJ)": 5.78, "r²SCAN-D4": 5.89, "B2GP-PLYP-D3(BJ)": 6.22, "CCSD(T)": 6.12}, "agreement": "They agree on its sign, and span 0.53 eV (9% of ωB97M-V's).", "of_which_eV": {"zero-point": 0.01, "spin–orbit": -0.01}}, "the_ion's_relaxation_from_the_neutral's_structure_in_ωB97M-V_eV": -0.25, "the_orbital_that_is_emptied_in_ωB97M-V": {"percent_on": {"Ru 4d": 78, "Ru 5s": 17}, "rms_radius_Å": 1.4, "without_that_electron_it_is_a": "doublet"}}, "attachment": {"vertical_electron_affinity": {"eV": {"ωB97M-V": 0.18, "PBE0-D3(BJ)": 0.34, "r²SCAN-D4": 0.42, "B2GP-PLYP-D3(BJ)": 0.3, "CCSD(T)": 0.41}, "agreement": "They agree on its sign, and span 0.24 eV (133% of ωB97M-V's).", "of_which_eV": {"spin–orbit": 0.01}}, "adiabatic_electron_affinity": {"eV": {"ωB97M-V": 0.43, "PBE0-D3(BJ)": 0.53, "r²SCAN-D4": 0.67, "B2GP-PLYP-D3(BJ)": 0.78, "CCSD(T)": 0.56}, "agreement": "They agree on its sign, and span 0.35 eV (81% of ωB97M-V's).", "of_which_eV": {"zero-point": 0.05, "spin–orbit": 0.01}}, "anion's_vertical_detachment_energy": {"eV": {"ωB97M-V": 0.73, "PBE0-D3(BJ)": 0.87, "r²SCAN-D4": 0.99, "B2GP-PLYP-D3(BJ)": 1.34, "CCSD(T)": 0.98}, "agreement": "They agree on its sign, and span 0.61 eV (84% of ωB97M-V's).", "of_which_eV": {"spin–orbit": 0.0}}, "the_ion's_relaxation_from_the_neutral's_structure_in_ωB97M-V_eV": -0.21, "the_extra_electron's_orbital_in_the_relaxed_anion_in_ωB97M-V": {"percent_on": {"Ru 4d": 49, "P 3p": 12, "C 2p": 10, "C 2s": 7, "beyond the free atoms' filled and partly filled shells": 14}, "rms_radius_Å": 2.1, "note": "One of the two states is a broken-symmetry singlet, which can make this orbital too local.", "without_that_electron_it_is_a": "singlet"}}, "breaking": {"a_threshold_is": "The least energy that an electron has to bring, for two parts at rest in their lowest forms. An ion can appear later than that, since no barrier or rate of breaking is calculated, and attachment happens only at the molecule's resonances, which aren't calculated either. A negative threshold means that the step gives out energy. To break a bond into neutrals or an ion pair, an electron usually has to excite the molecule first, which can take several eV more than the energy given. Only the breaks that are listed were calculated, and another, such as one within a ligand or the loss of H2 or HX, may need less.", "breaks": [{"parts": [{"species": "Ru(PMe3)", "name": "(trimethylphosphine)ruthenium", "spins": {"Ru(PMe3)": "triplet", "Ru(PMe3)⁺": "quartet", "Ru(PMe3)⁻": "doublet"}, "in_ωB97M-V_eV": {"adiabatic ionisation energy": 5.64, "adiabatic electron affinity": 0.24}}, {"species": "CO", "name": "carbon monoxide", "spins": {"CO": "singlet", "CO⁺": "doublet"}, "in_ωB97M-V_eV": {"adiabatic ionisation energy": 14.21}, "notes": ["No form of CO⁻ was found that holds its electron and lies less than 1 eV above CO, in ωB97X-D3(BJ) and without zero-point energy."]}], "thresholds": [{"bond dissociation energy at 0 K": "Ru(CO)(PMe3) → Ru(PMe3) + CO", "eV": {"ωB97M-V": 1.86, "PBE0-D3(BJ)": 2.44, "r²SCAN-D4": 2.81, "B2GP-PLYP-D3(BJ)": 2.82, "CCSD(T)": 2.37}, "agreement": "They agree on its sign, and span 0.96 eV (52% of ωB97M-V's).", "of_which_eV": {"zero-point": -0.1, "spin–orbit": -0.02}}, {"dissociative ionisation": "e⁻ + Ru(CO)(PMe3) → Ru(PMe3)⁺ + CO + 2 e⁻", "eV": {"ωB97M-V": 7.5, "PBE0-D3(BJ)": 7.89, "r²SCAN-D4": 8.3, "B2GP-PLYP-D3(BJ)": 8.41, "CCSD(T)": 8.12}, "agreement": "They agree on its sign, and span 0.91 eV (12% of ωB97M-V's).", "of_which_eV": {"zero-point": -0.09, "spin–orbit": -0.03}, "dissociation_energy_of_Ru(CO)(PMe3)⁺_into_these_in_ωB97M-V_eV": 1.81}, {"dissociative ionisation": "e⁻ + Ru(CO)(PMe3) → Ru(PMe3) + CO⁺ + 2 e⁻", "eV": {"ωB97M-V": 16.07, "PBE0-D3(BJ)": 16.41, "r²SCAN-D4": 16.64, "B2GP-PLYP-D3(BJ)": 16.84, "CCSD(T)": 16.37}, "agreement": "They agree on its sign, and span 0.77 eV (5% of ωB97M-V's).", "of_which_eV": {"zero-point": -0.09, "spin–orbit": -0.02}, "dissociation_energy_of_Ru(CO)(PMe3)⁺_into_these_in_ωB97M-V_eV": 10.38}, {"dissociative attachment": "e⁻ + Ru(CO)(PMe3) → Ru(PMe3)⁻ + CO", "eV": {"ωB97M-V": 1.62, "PBE0-D3(BJ)": 1.94, "r²SCAN-D4": 2.02, "B2GP-PLYP-D3(BJ)": 2.33, "CCSD(T)": 1.78}, "agreement": "They agree on its sign, and span 0.71 eV (44% of ωB97M-V's).", "of_which_eV": {"zero-point": -0.14, "spin–orbit": -0.04}, "dissociation_energy_of_Ru(CO)(PMe3)⁻_into_these_in_ωB97M-V_eV": 2.05}, {"ion pair": "e⁻ + Ru(CO)(PMe3) → Ru(PMe3)⁻ + CO⁺ + e⁻", "eV": {"ωB97M-V": 15.84, "PBE0-D3(BJ)": 15.92, "r²SCAN-D4": 15.86, "B2GP-PLYP-D3(BJ)": 16.36, "CCSD(T)": 15.78}, "agreement": "They agree on its sign, and span 0.58 eV (4% of ωB97M-V's).", "of_which_eV": {"zero-point": -0.13, "spin–orbit": -0.04}}]}, {"parts": [{"species": "Ru(CO)", "name": "carbonylruthenium", "spins": {"Ru(CO)": "triplet", "Ru(CO)⁺": "quartet", "Ru(CO)⁻": "doublet"}, "in_ωB97M-V_eV": {"adiabatic ionisation energy": 7.4, "adiabatic electron affinity": 0.92}}, {"species": "PMe3", "name": "trimethylphosphine", "spins": {"PMe3": "singlet", "PMe3⁺": "doublet"}, "in_ωB97M-V_eV": {"adiabatic ionisation energy": 7.79}, "notes": ["No form of PMe3⁻ was found that holds its electron and lies less than 1 eV above PMe3, in ωB97X-D3(BJ) and without zero-point energy."]}], "thresholds": [{"bond dissociation energy at 0 K": "Ru(CO)(PMe3) → Ru(CO) + PMe3", "eV": {"ωB97M-V": 1.57, "PBE0-D3(BJ)": 1.79, "r²SCAN-D4": 1.93, "B2GP-PLYP-D3(BJ)": 2.26, "CCSD(T)": 2.06}, "agreement": "They agree on its sign, and span 0.69 eV (44% of ωB97M-V's).", "of_which_eV": {"zero-point": -0.08, "spin–orbit": -0.04}}, {"dissociative ionisation": "e⁻ + Ru(CO)(PMe3) → Ru(CO)⁺ + PMe3 + 2 e⁻", "eV": {"ωB97M-V": 8.96, "PBE0-D3(BJ)": 9.38, "r²SCAN-D4": 9.73, "B2GP-PLYP-D3(BJ)": 9.95, "CCSD(T)": 9.6}, "agreement": "They agree on its sign, and span 0.99 eV (11% of ωB97M-V's).", "of_which_eV": {"zero-point": -0.08, "spin–orbit": -0.02}, "dissociation_energy_of_Ru(CO)(PMe3)⁺_into_these_in_ωB97M-V_eV": 3.27}, {"dissociative ionisation": "e⁻ + Ru(CO)(PMe3) → Ru(CO) + PMe3⁺ + 2 e⁻", "eV": {"ωB97M-V": 9.36, "PBE0-D3(BJ)": 9.37, "r²SCAN-D4": 9.45, "B2GP-PLYP-D3(BJ)": 9.94, "CCSD(T)": 9.91}, "agreement": "They agree on its sign, and span 0.58 eV (6% of ωB97M-V's).", "of_which_eV": {"zero-point": -0.09, "spin–orbit": -0.04}, "dissociation_energy_of_Ru(CO)(PMe3)⁺_into_these_in_ωB97M-V_eV": 3.67}, {"dissociative attachment": "e⁻ + Ru(CO)(PMe3) → Ru(CO)⁻ + PMe3", "eV": {"ωB97M-V": 0.65, "PBE0-D3(BJ)": 0.76, "r²SCAN-D4": 0.74, "B2GP-PLYP-D3(BJ)": 1.19, "CCSD(T)": 0.73}, "agreement": "They agree on its sign, and span 0.54 eV (83% of ωB97M-V's).", "of_which_eV": {"zero-point": -0.08, "spin–orbit": -0.04}, "dissociation_energy_of_Ru(CO)(PMe3)⁻_into_these_in_ωB97M-V_eV": 1.08}, {"ion pair": "e⁻ + Ru(CO)(PMe3) → Ru(CO)⁻ + PMe3⁺ + e⁻", "eV": {"ωB97M-V": 8.44, "PBE0-D3(BJ)": 8.33, "r²SCAN-D4": 8.25, "B2GP-PLYP-D3(BJ)": 8.87, "CCSD(T)": 8.58}, "agreement": "They agree on its sign, and span 0.62 eV (7% of ωB97M-V's).", "of_which_eV": {"zero-point": -0.1, "spin–orbit": -0.04}}]}], "notes": ["In ωB97M-V the lowest dissociative ionisation here is e⁻ + Ru(CO)(PMe3) → Ru(PMe3)⁺ + CO + 2 e⁻, at 7.50 eV. It's the lowest in the other methods too.", "In ωB97M-V the lowest dissociative attachment here is e⁻ + Ru(CO)(PMe3) → Ru(CO)⁻ + PMe3, at 0.65 eV. It's the lowest in the other methods too."]}, "structures": [{"species": "Ru(CO)(PMe3)", "spin": "singlet", "spins_relaxed": ["singlet", "triplet"], "electronic_energies_of_other_low_spins_over_this_one_eV": {"triplet": {"ωB97M-V": 0.04, "PBE0-D3(BJ)": 0.11, "r²SCAN-D4": 0.24, "B2GP-PLYP-D3(BJ)": 0.51}}, "starts_relaxed": {"by the learned potential": 30, "by DFT": 4}, "in_ωB97X-D3(BJ)": {"parts": [{"part": "Ru", "count": 1, "Hirshfeld_charge_e": 0.04}, {"part": "CO", "count": 1, "distances_Å": {"Ru–C": 1.763}, "Hirshfeld_charge_e": -0.23}, {"part": "PMe3", "count": 1, "distances_Å": {"Ru–P": 2.153}, "Hirshfeld_charge_e": 0.19}], "angles_degrees": {"C–Ru–P": [85]}, "zero_point_energy_eV": 3.374, "atoms_Å": "Ru 0.000 0.000 0.000; C 0.766 1.192 1.049; O 1.316 1.971 1.727; C 2.821 1.081 -1.569; P 1.979 -0.330 -0.782; C 3.256 -0.918 0.377; C 2.029 -1.599 -2.097; H 2.930 1.884 -0.826; H 2.200 1.460 -2.392; H 3.815 0.799 -1.951; H 3.377 -0.171 1.175; H 4.222 -1.074 -0.128; H 2.921 -1.857 0.838; H 1.658 -2.557 -1.701; H 1.384 -1.291 -2.934; H 3.054 -1.743 -2.473"}}, {"species": "Ru(CO)(PMe3)⁺", "spin": "doublet", "⟨S²⟩_in_ωB97M-V": 0.75, "spins_relaxed": ["doublet", "quartet"], "starts_relaxed": {"by the learned potential": 28, "by DFT": 3}, "in_ωB97X-D3(BJ)": {"parts": [{"part": "Ru", "count": 1, "Hirshfeld_charge_e": 0.46, "Hirshfeld_spin": 0.99}, {"part": "CO", "count": 1, "distances_Å": {"Ru–C": 1.823}, "Hirshfeld_charge_e": 0.01, "Hirshfeld_spin": 0.0}, {"part": "PMe3", "count": 1, "distances_Å": {"Ru–P": 2.226}, "Hirshfeld_charge_e": 0.53, "Hirshfeld_spin": 0.01}], "angles_degrees": {"C–Ru–P": [87]}, "zero_point_energy_eV": 3.38, "atoms_Å": "Ru 0.000 0.000 0.000; C 0.606 1.202 1.229; O 1.024 1.950 1.985; C 2.834 1.334 -1.322; P 2.109 -0.191 -0.688; C 3.254 -0.806 0.563; C 2.169 -1.380 -2.052; H 2.901 2.078 -0.515; H 2.206 1.742 -2.127; H 3.843 1.139 -1.714; H 3.325 -0.086 1.390; H 4.253 -0.948 0.124; H 2.895 -1.767 0.960; H 1.809 -2.364 -1.717; H 1.548 -1.031 -2.890; H 3.206 -1.489 -2.407"}}, {"species": "Ru(CO)(PMe3)⁻", "spin": "doublet", "⟨S²⟩_in_ωB97M-V": 0.76, "spins_relaxed": ["doublet", "quartet"], "electronic_energies_of_other_low_spins_over_this_one_eV": {"quartet": {"ωB97M-V": 0.31, "PBE0-D3(BJ)": 0.29, "r²SCAN-D4": 0.35, "B2GP-PLYP-D3(BJ)": 0.87}}, "starts_relaxed": {"by the learned potential": 40, "by DFT": 6}, "in_ωB97X-D3(BJ)": {"parts": [{"part": "Ru", "count": 1, "Hirshfeld_charge_e": -0.31, "Hirshfeld_spin": 0.67}, {"part": "CO", "count": 1, "distances_Å": {"Ru–C": 1.782}, "Hirshfeld_charge_e": -0.48, "Hirshfeld_spin": 0.18}, {"part": "PMe3", "count": 1, "distances_Å": {"Ru–P": 2.153}, "Hirshfeld_charge_e": -0.21, "Hirshfeld_spin": 0.15}], "angles_degrees": {"C–Ru–P": [93]}, "zero_point_energy_eV": 3.325, "atoms_Å": "Ru 0.000 0.000 0.000; C 0.927 1.047 1.104; O 1.751 1.689 1.676; C 2.507 1.140 -1.951; P 1.710 -0.371 -1.254; C 3.176 -1.072 -0.380; C 1.790 -1.430 -2.780; H 2.682 1.844 -1.123; H 1.813 1.617 -2.659; H 3.463 0.919 -2.461; H 3.375 -0.447 0.503; H 4.075 -1.108 -1.022; H 2.931 -2.085 -0.029; H 1.494 -2.457 -2.517; H 1.069 -1.047 -3.518; H 2.800 -1.447 -3.232"}}], "notes_on_the_results": {"doubts": ["ωB97M-V is 0.63 eV from CCSD(T) for e⁻ + Ru(CO)(PMe3) → Ru(CO)⁺ + PMe3 + 2 e⁻ (and over 0.35 eV for the vertical ionisation energy, the adiabatic ionisation energy and 4 more thresholds), so the main value is unsure.", "CCSD(T) is unsure, since its triples move it by 0.94 eV for e⁻ + Ru(CO)(PMe3) → Ru(PMe3)⁺ + CO + 2 e⁻ (and over 0.6 eV for 2 more thresholds).", "The triplet of Ru(CO)(PMe3) lies too close to its singlet to be sure of its spin.", "In the reference determinant of CCSD(T), Ru(CO)(PMe3)⁻ is a mixture of spins (⟨S²⟩ is 1.18, against 0.75 for a pure doublet), which makes CCSD(T) less sure.", "In the reference determinant of B2GP-PLYP-D3(BJ), Ru(PMe3) is a mixture of spins (⟨S²⟩ is 2.30, against 2.00 for a pure triplet), which makes B2GP-PLYP-D3(BJ) less sure.", "In ωB97M-V, Ru(PMe3)⁻ is a mixture of spins (⟨S²⟩ is 1.22, against 0.75 for a pure doublet), and no energy is corrected for that.", "In the reference determinant of CCSD(T), Ru(CO)⁻ is a mixture of spins (⟨S²⟩ is 1.14, against 0.75 for a pure doublet), which makes CCSD(T) and B2GP-PLYP-D3(BJ) less sure.", "In the reference determinant of B2GP-PLYP-D3(BJ), Ru(CO)(PMe3)⁻ at the neutral's structure is a mixture of spins (⟨S²⟩ is 0.91, against 0.75 for a pure doublet), which makes B2GP-PLYP-D3(BJ) less sure.", "In ωB97M-V, Ru(CO)(PMe3) at the anion's structure is a mixture of spins (⟨S²⟩ is 0.44, against 0.00 for a pure singlet), and no energy is corrected for that."]}, "run_times": ["search over shapes, conformers and spins, with the learned potential OrbMol-v2, 3 runs (3 to 16 atoms): 12 to 70 s each on 4 vCPUs (AMD EPYC).", "ωB97X-D3(BJ) relaxations of a neutral species, with its vibrations, and its single points in four functionals and with spin–orbit coupling, and its ions at that structure, its Hartree–Fock orbitals and its dipole in small fields, in PySCF, 2 runs (14 to 16 atoms): 1,952 to 2,292 s each on 8 vCPUs (AMD EPYC).", "CCSD(T) in a quadruple-zeta basis, in PySCF, 6 runs (16 atoms): 1,107 to 16,407 s each on 32 vCPUs (AMD EPYC, Intel Xeon).", "search over the ions' shapes, conformers and spins, with the learned potential OrbMol-v2, 4 runs (3 to 16 atoms): 22 to 88 s each on 4 vCPUs (AMD EPYC, Intel Xeon).", "ωB97X-D3(BJ) relaxations of a cation, with its vibrations, and its single points in four functionals and with spin–orbit coupling, in PySCF, 2 runs (14 to 16 atoms): 722 to 934 s each on 8 vCPUs (AMD EPYC, Intel Xeon).", "ωB97X-D3(BJ) relaxations of an anion, with its vibrations, and its single points in four functionals and with spin–orbit coupling, in PySCF, 2 runs (14 to 16 atoms): 1,165 to 2,128 s each on 8 vCPUs (AMD EPYC, Intel Xeon).", "CCSD(T) in a quadruple-zeta basis, in PySCF, 6 runs (14 atoms): 1,604 to 6,096 s each on 16 vCPUs (AMD EPYC).", "ωB97X-D3(BJ) relaxations of a neutral species, with its vibrations, and its single points in four functionals and with spin–orbit coupling, and its ions at that structure, its Hartree–Fock orbitals and its dipole in small fields, in PySCF, 3 runs (2 to 13 atoms): 21 to 470 s each on 4 vCPUs (AMD EPYC).", "CCSD(T) in a quadruple-zeta basis, in PySCF, 2 runs (2 atoms): 7 to 11 s each on 4 vCPUs (AMD EPYC).", "ωB97X-D3(BJ) relaxations of a cation, with its vibrations, and its single points in four functionals and with spin–orbit coupling, in PySCF, 3 runs (2 to 13 atoms): 26 to 298 s each on 4 vCPUs (AMD EPYC, Intel Xeon).", "ωB97X-D3(BJ) relaxations of an anion, in PySCF, 2 runs (2 to 13 atoms): 14 to 48 s each on 4 vCPUs (AMD EPYC).", "CCSD(T) in a quadruple-zeta basis, in PySCF, 5 runs (3 to 13 atoms): 122 to 345 s each on 8 vCPUs (AMD EPYC).", "ωB97X-D3(BJ) relaxations of an anion, with its vibrations, and its single points in four functionals and with spin–orbit coupling, in PySCF (3 atoms): 444 s on 4 vCPUs (AMD EPYC).", "a repeat of a neutral's Hartree–Fock orbitals, in PySCF (16 atoms): 17 s on 16 vCPUs (AMD EPYC).", "a repeat of two charges' ωB97M-V single points, for the orbital between them, in PySCF (16 atoms): 314 s on 8 vCPUs (AMD EPYC)."]}